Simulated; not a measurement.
{"formula": "La3CoGaS7", "space_group": "P6_3", "property": "spontaneous polarisation and its reversal", "method": {"name": "r²SCAN, by the Berry phase along a path from a relaxed non-polar structure, at 0 K", "program": "The DFT code, with our own scripts for that structure, the path, the branch and the barrier", "known_error": "The error of these figures isn't known, since our tests against measurement counted no such run."}, "notes": ["Of six far references that were found, DFT was given only the two that a learned potential, PET-OMat, chose after relaxing each itself. No value here is the potential's.", "References were sought only in the cell of the crystal's magnetic order. An antipolar order that needs a larger cell wasn't tried, and could lie far lower, even below the crystal.", "The search can miss a real ferroelectric, as in our tests it did NaNO₂, which reverses by turning its groups.", "The remaining notes are on the crystal's structure and ground state.", "r²SCAN can choose the wrong magnetic order, or give one to a crystal that really has none."], "caution": "Some of these results are doubtful; see the notes after them.", "values": {"spontaneous_polarisation_μC_per_cm2": null, "switching_barrier_upper_bound_meV_per_atom": null, "polar_well_depth_upper_bound_meV_per_atom": null, "ideal_switching_field_upper_bound_MV_per_cm": null}, "structure": {"cell": {"a": 10.185, "c": 6.088}, "sites": [["La", "6c", 0.143, 0.3736, 0], ["Co", "2a", 0, 0, 0.2938], ["Ga", "2b", "1/3", "2/3", 0.4202], ["S", "2b", "1/3", "2/3", 0.7873], ["S", "6c", 0.0882, 0.2261, 0.553], ["S", "6c", 0.098, 0.5788, 0.2744]], "relaxed_in": "r²SCAN", "starting_structure": "a measured one from the Crystallography Open Database"}, "ground_state": {"method": "r²SCAN", "program": "dft", "energy_above_hull_meV_per_atom": 3, "magnetic_order": "antiferromagnetic", "kind_of_order_is_decided_in_this_method": false}, "notes_on_the_results": {"notes": ["This run failed a check, so its figures are only in these notes, as calculated, and aren't given as values. The route that was found is so long and so high that it says little of the crystal's own polarisation.", "The polarisation came out as 25.1 μC/cm², along −c. The polarisation is the change from the reference, a non-polar structure halfway to the reversed crystal, on the one branch that the Berry phase follows over 11 points of a path from there to the crystal, which are interpolated and not relaxed. It is the charge that this route carries, and one that moves other atoms, or turns whole molecules, can give another size or the opposite sign.", "Relaxed with its symmetry held, the reference has space group P-1, and came out 209 meV per atom above the crystal.", "With its own axes and origin, it has a = 6.49 Å, b = 9.704 Å, c = 9.919 Å, alpha = 61.94°, beta = 89.19° and gamma = 85.28°, with La at 2i (0.1799, 0.7941, 0.8013), La at 2i (0.2972, 0.3699, 0.8146), La at 2i (0.2972, 0.815, 0.3957), Co at 1a (0, 0, 0), Co at 1d (0.5, 0, 0), Ga at 2i (0.247, 0.4447, 0.2205), S at 1b (0, 0, 0.5), S at 1c (0, 0.5, 0), S at 1e (0.5, 0.5, 0), S at 1h (0.5, 0.5, 0.5), S at 2i (0.0282, 0.6129, 0.6217), S at 2i (0.2181, 0.0999, 0.1066), S at 2i (0.246, 0.7279, 0.1382), S at 2i (0.2889, 0.0934, 0.7789) and S at 2i (0.4576, 0.2195, 0.3563).", "From the reference to the crystal, the crystal's sites move along the polarisation by La +0.23, Co −0.03, Ga +0.72, S1 −0.04, S2 −0.09 and S3 +0.10 Å, measured from the mean of the S atoms. The largest shift in any direction is 1.53 Å, of Ga.", "Barrier to reversal: 209 meV per atom, since the reference is the top of the path. Another route could be easier.", "Ideal switching field: 138 MV/cm, from the path's steepest slope of the energy against the polarisation, with the whole crystal turning over at once. Real crystals switch at far lower fields, by moving the walls between domains, if they don't break down first.", "The path has a gap at every point that was calculated, and the reference's is 0.65 eV.", "Another reference, in space group P-1, lies 225 meV per atom above the crystal. Its unrelaxed path's barrier is 287 meV per atom. By that route the polarisation would be 43.0 μC/cm² along −c, since other atoms end in other places, and so more or less charge is carried across the crystal.", "The search found only far references, which take a large shear, or a shift of over 1.2 Å for some atom or 0.56 Å as a root mean square. A real crystal may well not switch by so long a route.", "The remaining notes are on the crystal's structure and ground state.", "The magnetic order is undecided, since the states that were compared may fill their orbitals differently.", "In its magnetic order, a distortion shifts atoms by up to 0.04 Å, which is averaged out in the structure that is given.", "Without a U, the gap in r²SCAN of a compound with moments on an open d shell can be several times too narrow."]}, "run_times": {"this_property": ["The learned potential PET-OMat, screening of polarisation-switching paths (48 atoms, 6 paths): 61 s on 4 vCPUs (AMD EPYC).", "r²SCAN relaxation, 4 runs (48 atoms, spin-polarised): from 25 s (20 k-points, 2 steps) to 4.1 min (12 k-points, 14 steps) on 16 vCPUs, summing to 11 min.", "r²SCAN single point, 2 runs (48 atoms, 40 k-points, spin-polarised): 98 s to 4.5 min each on 16 vCPUs (Intel Xeon).", "r²SCAN single point with band energies, 5 runs (48 atoms, 40 k-points, spin-polarised): from 2.3 min (bands at 15 k-points) to 7.5 min (bands at 82 k-points) on 16 vCPUs (Intel Xeon), summing to 25 min.", "r²SCAN single point with Berry-phase polarisation, 21 runs (48 atoms, 24 k-points, spin-polarised): 50 s to 4.2 min each on 16 vCPUs, summing to 52 min.", "Together these used 25 vCPU-hours."]}}